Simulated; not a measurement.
{"formula": "FrCoO2", "space_group": "Cmcm", "property": "effective masses", "method": {"name": "r²SCAN+U without spin–orbit coupling or phonons, as the bare bands' conductivity masses, averaged over each edge's carriers at 300 K", "program": "The DFT code and BoltzTraP2 26.3.1"}, "notes": ["A carrier's mass is the harmonic mean over directions.", "The distance to the next band is the least at one k-point, among the states within 0.1 eV of the edge.", "The moments are held in their order, which a real crystal may have lost at 300 K. Another order, even of nearly the same energy, can halve or double a heavy mass.", "Values are capped at 50 mₑ. A heavier mass is only rough, and the interpolation's noise can make it far too light.", "These masses can depend strongly on the U, and with the same U two codes differed by a quarter in one of our tests. Real carriers in such a crystal may hop as small polarons, which are left out.", "Coordinates of k are in the reciprocal axes of the conventional cell.", "The remaining notes are on the crystal's structure and ground state.", "Nearly all the compounds of Fr from which the hull is built are copies of like elements' compounds, so a missing competing phase is likelier than usual.", "In our tests on oxides, the gap in r²SCAN with a U missed measured ones by 0.5 eV on average, and was about as often too wide as too narrow.", "r²SCAN+U can choose the wrong magnetic order, or give one to a crystal that really has none."], "caution": "Some of these results are doubtful; see the notes after them.", "values": {"electron_mass_mₑ": 1.9, "electron_masses_by_direction_mₑ": {"along c": 0.71, "along a": 6.5, "along b": "over 50"}, "electron_density_of_states_mass_mₑ": 3.9, "effective_density_of_conduction_states_at_300_K_per_cm3": 2e+20, "conduction_bottom_at": "zone-boundary point k = (0, 1, 0.5)", "distance_to_the_next_conduction_band_of_its_spin_eV": 0.19, "hole_mass_mₑ": 6.8, "hole_masses_by_direction_mₑ": {"along c": 2.5, "along a": 42, "along b": "over 50"}, "hole_density_of_states_mass_mₑ": 13, "effective_density_of_valence_states_at_300_K_per_cm3": 1.2e+21, "valence_top_at": "zone-boundary point k = (0.5, 0.5, 0.5)", "distance_to_the_next_valence_band_of_its_spin_eV": 0.62}, "structure": {"cell": {"a": 5.51, "b": 12.431, "c": 5.454}, "sites": [["Fr", "4c", 0, 0.1851, 0.25], ["Co", "4c", 0, 0.4985, 0.25], ["O", "8f", 0, 0.4019, 0.5028]], "relaxed_in": "r²SCAN+U (U = 2.3 eV on Co)", "starting_structure": "a guess, made by putting other elements into another crystal's structure, with its cell estimated from like compounds, by learned potentials and a fit to DFT's volumes"}, "ground_state": {"method": "r²SCAN+U", "program": "dft", "energy_above_hull_meV_per_atom": 17, "magnetic_order": "antiferromagnetic"}, "notes_on_the_results": {"notes": ["Electrons, whose edge lies at the zone-boundary point k = (0, 1, 0.5): 0.71 mₑ along c, 6.51 along a and 58 along b, with a harmonic mean of 1.91. Their density-of-states mass, with all bands and valleys, is 3.94 mₑ. At the edge's own wavevector, the next band of its spin lies 0.35 eV higher. Among the states within 0.1 eV of the edge, that vertical distance falls to about 0.19 eV.", "Holes, whose edge lies at the zone-boundary point k = (0.5, 0.5, 0.5): 2.46 mₑ along c, 42.1 along a and 110 along b, with a harmonic mean of 6.83. Their density-of-states mass, with all bands and valleys, is 13.0 mₑ. At the edge's own wavevector, the next band of its spin lies 0.72 eV lower. Among the states within 0.1 eV of the edge, that vertical distance falls to about 0.62 eV.", "The remaining notes are on the crystal's structure and ground state.", "The crystal's relaxation began in space group C2/c with 8 atoms in the primitive cell, and ended within 0.03 Å of the higher symmetry of space group Cmcm.", "The crystal lies 17 meV per atom above another structure of this formula, one built by analogy with a form of CsCoO₂, in space group Cmce."], "on_the_method": {"known_error": "We have no test on magnets or on bands as narrow as its holes', whose masses depend strongly on the functional and the U, and whose real carriers often hop as small polarons."}}, "run_times": {"this_property": ["r²SCAN+U single point with band energies, 6 runs (8 atoms, 240 k-points, spin-polarised): from 71 s to 2.7 min (both of those: bands at 320 k-points) on 16 vCPUs (Intel Xeon), summing to 11 min.", "BoltzTraP2, band interpolation and Boltzmann transport (8 atoms, 8 bands, 665 irreducible k-points): 12 s on 4 vCPUs (Intel Xeon).", "Together these used 2.9 vCPU-hours."]}}